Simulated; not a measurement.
{"formula": "Y2Sc3Sn4", "space_group": "P2_1/c", "property": "electric field gradients and quadrupole couplings", "method": {"name": "r²SCAN", "program": "dft", "known_error": "In our tests on 74 crystals, 83 quadrupole couplings of various elements lay typically 10% from the measured ones, and within 25% four times in five, though small ones can be far off."}, "notes": ["The gradients are for atoms at rest. Vzz is the tensor's principal value of largest size. A coupling is the size of eQVzz/h, for the isotope's tabulated quadrupole moment Q (Stone, IAEA, INDC(NDS)-0833, 2021). A site's number counts its element's sites in the structure's order.", "Spin–orbit coupling is left out, which can move the gradients at and beside Sn. In our tests it moved some heavy elements' by next to nothing, and Bi's in Bi₂Se₃ by over half."], "caution": "Some of these results are doubtful; see the notes after them.", "structure": {"cell": {"a": 7.962, "b": 7.92, "c": 7.702, "beta": 110.94}, "sites": [["Y", "4e", 0.3076, 0.1785, 0.443], ["Sc", "2a", 0, 0, 0], ["Sc", "4e", 0.2514, 0.6621, 0.2602], ["Sn", "4e", 0.0065, 0.1375, 0.6394], ["Sn", "4e", 0.4147, 0.5428, 0.6621]], "relaxed_in": "r²SCAN", "starting_structure": "a calculated one from the Alexandria database"}, "values": {"sites": {"Y": {"Vzz_1e21_V_per_m2": 2.36, "asymmetry": 0.74}, "Sc1": {"Vzz_1e21_V_per_m2": 1.35, "asymmetry": 0.86, "Vzz_axis": "at 85° to its shortest bond (to Sn)", "isotope": "45Sc", "quadrupole_coupling_size_MHz": 7.18, "highest_NQR_line_MHz": 1.42}, "Sc2": {"Vzz_1e21_V_per_m2": 1.11, "asymmetry": 0.09, "Vzz_axis": "at 87° to its shortest bond (to Sn)", "isotope": "45Sc", "quadrupole_coupling_size_MHz": 5.92, "highest_NQR_line_MHz": 1.27}, "Sn1": {"Vzz_1e21_V_per_m2": 11.0, "asymmetry": 0.63}, "Sn2": {"Vzz_1e21_V_per_m2": 9.69, "asymmetry": 0.71}}}, "ground_state": {"method": "r²SCAN", "program": "dft", "energy_above_hull_meV_per_atom": 0, "magnetic_order": "none"}, "notes_on_the_results": {"notes": ["At Y, Sn1 and Sn2, a coarser mesh of k-points may change the gradient by up to a quarter, or by 0.04 × 10²¹ V/m² where it is small.", "Where the asymmetry is near 1, Vzz's sign and axis say little."]}, "run_times": {"this_property": ["r²SCAN single point with electric field gradients, 2 runs (18 atoms): 24 s (192 k-points) and 41 s (392 k-points) on 16 vCPUs (AMD EPYC)."]}}